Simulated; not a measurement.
{"formula": "Mg2CdSeS2", "space_group": "Cmc2_1", "property": "point defect", "of": {"defect": "N on S's site"}, "method": {"name": "DD-RSH-CAM supercell at one k-point, with the atoms held where r²SCAN+rVV10 left them after a search in PBEsol, and corrected for its size", "program": "VASP 6.6.1, with our DFT code for the band gap and the permittivities, and pydefect 0.10.1 for the correction", "known_error": "Four deep acceptors' levels were 0.4 to 1.2 eV deeper than measured."}, "notes": ["Charges from +3 to −1 were calculated, in a supercell of 48 atoms whose images lie 9.7 Å apart. There, at one mean-value k-point, away from Γ, VASP relaxed 20 defect structures with PBEsol, and then, with r²SCAN+rVV10, the best at each charge that the defect held. A relaxation stops, often at its first step in the second functional, once it is predicted to gain under 4 meV more in the first or 8 meV in the second, and that gain is counted. One that runs out of steps may have up to 50 meV left. The size correction (after Kumagai and Oba) uses a static permittivity of 7.0 to 7.7 by axis.", "Only the nearest neighbours are listed, so longer bonds may be left out.", "The remaining notes are on the crystal's structure and ground state.", "The gap in r²SCAN+rVV10 is typically 20 to 30% too narrow, by our tests."], "caution": "Some of these results are doubtful; see the notes after them.", "structure": {"cell": {"a": 12.379, "b": 7.112, "c": 6.644}, "sites": [["Mg", "8b", 0.1739, 0.1601, 0], ["Cd", "4a", 0, 0.3201, 0.4829], ["Se", "4a", 0, 0.3205, 0.8823], ["S", "8b", 0.1735, 0.1604, 0.3684]], "relaxed_in": "r²SCAN+rVV10", "starting_structure": "a calculated one from the Alexandria database"}, "values": {"host_band_gap_eV": 4.28, "stable_charges": null, "transition_levels": [{"charges": "+3/+2", "above_valence_band_eV": 0.02, "below_conduction_band_eV": 4.26}, {"charges": "+2/0", "above_valence_band_eV": null, "below_conduction_band_eV": null}, {"charges": "0/-1", "above_valence_band_eV": 1.55, "below_conduction_band_eV": 2.73}]}, "ground_state": {"method": "r²SCAN+rVV10", "program": "our DFT code", "energy_above_hull_meV_per_atom": 59, "magnetic_order": "none"}, "notes_on_the_results": {"notes": ["VASP then ran DD-RSH-CAM on five of the defect's structures and on the perfect cell, with the atoms held. Those are the states that were stable in r²SCAN or might become so, and the hybrid hasn't tested any other charge. The valence-band top is the perfect cell's highest level, moved by r²SCAN's step from its k-point to the true top, and the gap of 4.3 eV is DD-RSH-CAM's by our DFT code. DD-RSH-CAM's share of exact exchange falls from 100% at short range to 22% at long range, which is the inverse of the crystal's electronic permittivity, and is half way between at 0.4 Å.", "The study in r²SCAN has these doubts. The closed shell at a charge of +1 came out unstable beside a stable open one, from whose structure it wasn't started. So a lower form or spin of it may have been missed, and its energy and levels aren't settled. The hybrid ran only on its structures, so a level beside a charge of +1 isn't settled here either.", "As the Fermi level rises through the gap, the defect's charge seems to go from +3 to +2, then 0, then −1. (+3/+2) lies 0.02 eV above the valence-band top and 4.26 eV below the conduction-band bottom. (+2/0) isn't settled, and came out 1.08 eV above the valence-band top and 3.20 eV below the conduction-band bottom. It takes more than one electron at once (negative U), and there the charge +1 lies 0.85 eV higher. (0/−1) lies 1.55 eV above the valence-band top and 2.73 eV below the conduction-band bottom.", "Counting from the valence-band top, the study from r²SCAN+rVV10's energies, in HSE06's gap of 3.4 eV, has (+2/0) at 0.19 eV; (0/−1) at 0.87 eV. That puts (+2/0) 3.25 eV and (0/−1) 2.57 eV below HSE06's conduction-band bottom. Not all of that study's levels are settled.", "At a charge of −1, it has 3 Mg at 2.01 Å and 1 Cd at 2.19 Å, where S had 3 Mg at 2.44 Å and 1 Cd at 2.55 Å. At a charge of 0, with one unpaired electron and 83% of the atoms' spin on one N, it has 3 Mg at 2.11 Å and 1 Cd at 2.27 Å, where S had 3 Mg at 2.44 Å and 1 Cd at 2.55 Å. At a charge of +2, with one unpaired electron and 85% of the atoms' spin on one N, it has 1 S at 1.72 Å and 2 Mg at 2.06 to 2.10 Å, where S had 3 Mg at 2.44 Å and 1 Cd at 2.55 Å (of which 1 Mg is now 4.13 Å away and 1 Cd is now 4.15 Å away), and lies 1.5 Å off the site, and one Mg atom has moved 1.0 Å off its site. At a charge of +3, it has 1 S at 1.69 Å, 2 Mg at 2.08 Å and 1 Cd at 2.34 Å, where S had 3 Mg at 2.44 Å and 1 Cd at 2.55 Å (of which 1 Mg is now 3.95 Å away), and lies 0.8 Å off the site, and one S atom has moved 2.2 Å towards the defect's site, and one S and one Se have formed a bond of 2.32 Å.", "At a charge of +3, DD-RSH-CAM leaves a force of 0.8 eV/Å, net of any in the perfect cell, on an atom, so that state might gain up to some tenths of an eV by relaxing.", "At a charge of +3 at least one starting structure didn't settle, or rearranged the whole cell, and is left out. That near the valence-band top, and at so high a charge, (+3/+2) may not lie in the gap at all, given the error of the correction for the cell's size.", "In the study in r²SCAN, the last hole at a charge of +3 is bound hardly more deeply, if at all, than one that traps itself in the perfect crystal, which gains 0.27 eV with its self-interaction avoided. So it may belong or pass to the host, and that charge may not be stable."]}, "run_times": {"this_property": ["Our DFT code, r²SCAN DFPT permittivity and Born charges with their ground state (12 atoms, 72 k-points, further k-points of its own for the field's response): 50 s on 16 vCPUs (Intel Xeon).", "Our DFT code, RPA@r²SCAN dielectric matrix at one q-point with its ground state (12 atoms, 4 k-points, 1,220 empty bands, 150 eV screening cutoff): 23 s on 16 vCPUs (AMD EPYC).", "Our DFT code, DD-RSH-CAM single point (12 atoms, 36 k-points): 39 s on 16 vCPUs (Intel Xeon 6975P-C).", "Our DFT code, DD-RSH-CAM's screened stand-in single point with band energies (12 atoms, 36 k-points, bands at 1 k-point): 80 s on 16 vCPUs (Intel Xeon).", "Our DFT code, r²SCAN single point, 2 runs (12 atoms): 8 s (36 k-points) and 43 s (128 k-points) on 4 vCPUs.", "Our DFT code, r²SCAN single point with band energies, 3 runs (12 atoms): from 18 s (36 k-points, bands at 4 k-points) to 36 s (36 k-points, bands at 63 k-points) on 4 vCPUs (Intel Xeon), summing to 77 s.", "Our DFT code, HSE06 single point with band energies (12 atoms, 36 k-points, bands at 1 k-point): 70 s on 16 vCPUs (Intel Xeon).", "Our DFT code, r²SCAN DFPT Γ-point phonons, permittivity and Born charges with their ground state (12 atoms, 72 k-points, further k-points of its own for the field's response): 35 s on 16 vCPUs (AMD EPYC).", "pydefect, finite-size charge corrections, 26 runs: 2 to 4 s each on 4 vCPUs, summing to 61 s.", "Its runs, timed or not, include those on the perfect crystal, and the semilocal search for the defect's structures."]}}